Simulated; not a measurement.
{"fragment": "CH2CH", "formula": "C2H3", "covered_by": "N*, 16 in the cell, or 13.8 a nm²", "face": "Al₃Sc(111)", "about": "Part of a network of reactions for the thermal atomic layer deposition of Al3Sc on itself. The slab was cut from the crystal at rev-vdW-DF2's lattice (a = 4.094 Å), and is 7.3 Å thick, with its lowest 50% of atoms held and Al and Sc outermost. In rev-vdW-DF2 it had the lowest surface energy of 9 endings of 5 low-index faces that aren't polar, each in its smallest cell, at chemical potentials midway between those of the film's equilibria with its two neighbouring solids. In rev-vdW-DF2's tests of this slab with Cl, CO and an adatom, a finer k-mesh than the energies' moved an energy of adsorption by up to 0.03 eV (2.3%), a wider cell (where the site was the same) by 0.04 eV (2.8%), and more held layers by 0.11 eV (7.6%), where the percentages are of those energies' mean size.", "method": "Plane-wave PAW DFT in our DFT code. rev-vdW-DF2 made the structures and vibrations, from starts that learned potentials proposed, and r²SCAN+rVV10, optB88-vdW and RPBE are single points on those structures. optB88-vdW is close kin to rev-vdW-DF2, so their agreement shows little. RPBE has no dispersion, so it binds large fragments too weakly, to the slab and to each other. A star marks what is adsorbed. Energies are electronic, with no zero-point energy unless they say so. PET-MAD ran with D3 dispersion. The slab is Al48Sc16, with its lowest 32 atoms held, in a cell of 1.16 nm² by 25 Å, with a dipole correction. Its k-mesh is 2×2 shifted for structures and 3×3 shifted for energies, which are extrapolated from a Gaussian smearing of 0.2 eV. Each energy had a search for lower electronic states. rev-vdW-DF2's also tested for a magnet, and the other methods have spin only where it found one. In a bond or a structure the slab's atoms are marked (s) and the layer's (l), and z is from the slab's highest atom under the layer alone. Atoms count as bonded within 1.22 times the sum of their covalent radii plus 0.1 Å, and hollows of different stacking aren't told apart. Wavenumbers are with the slab held still, so by the reduced mass the stretch of a bond to one of its atoms is too low, by up to about half where that atom is much the lighter. The layer is held still too, so the stretch of a heavy atom's bond to one of its light atoms can be several times too low. The layer's copies are spectators, and whatever the equation names is added to them. Every structure has that same count, which stay whole on the slab but are arranged anew, and its energy is taken against the layer alone, as its own search arranged it, which needn't be the lowest way. What is added can squeeze the spectators into the rest of a small cell, which can cost more than on a wide face at this coverage. Only a metal atom that is added, bare or in a complex, may bond to spectators, and not if one of its ligands is their like. Any other bond to one counts as another species, and so as another step. Whether such a layer would form, or last at a process's temperature, isn't tested here.", "the_layer_alone_in_rev-vdW-DF2": {"copies_by_their_bonds": {"N to 2 Al and 1 Sc": 8, "N to 3 Al and 2 Sc": 4, "N to 3 Al and 1 Sc": 4}, "copies_under_a_slab_atom": 8, "it_rebuilds_the_face": "It moves atoms of the slab by up to about 1.2 Å."}, "known_errors": ["Against 9 binding energies of H, O and small molecules on Ru, Rh and Ir, derived from measurements, the mean absolute error was 0.33 eV (29% of the mean size) in rev-vdW-DF2, 0.49 (43%) in r²SCAN+rVV10, 0.33 (29%) in optB88-vdW and 0.29 (25%) in RPBE. In rev-vdW-DF2, all of them were too strong. RPBE's error is mostly that of NH₃ and two alkanes, which it binds too weakly or not at all. In rev-vdW-DF2, 7 differences between them of over 0.2 eV (0.61 on average) were 25% off, and 100% had the right sign. So rev-vdW-DF2 missed our pass mark (0.2 eV and 25%, with differences under 50% off and 85% right in sign). Trends between faces are barely tested. No measured case had a halogen, a precursor or a large ligand, or was on Mo or a compound.", "That check is of clean faces. Among spectators only two values were checked, water's binding among O on Ru and CO's barrier to burning among O on Rh (with 0.44 of a layer, against the measured 0.5), and the mean absolute error was 0.18 eV (20% of the mean size) in rev-vdW-DF2, 0.33 (37%) in r²SCAN+rVV10, 0.18 (21%) in optB88-vdW and 0.27 (30%) in RPBE. These are too few for a pass.", "A lower arrangement may exist. A fragment that is no step's reactant has seldom had such a start.", "Of 161 random states and tops on covered faces, a search twice as long from another seed found one lower by over 0.1 eV for 29 (18%), by 1.12 eV at most, and only a higher one for 25. It found one for 1 of the 2 that had none.", "In 14 random cases with no spin in the narrower cells, VASP's r²SCAN+rVV10 gave the saddles' heights over their two ends within 0.008 eV of this program's on average (1.0% of their mean size), and 0.04 eV at worst."], "search": "The learned potential PET-MAD relaxed 64 starts, and then 32 changes to the lowest. Some were set aside, as two spectators came within bonding distance (17 starts); it bonded to a spectator (11 starts); one of the slab's atoms left its site (7 starts). Another learned potential relaxed the lowest again. DFT relaxed 5 of the proposed structures.", "reaction": "2 CH4(g) → CH2CH* + 2.5 H2(g)", "its_energy_eV": {"covered": {"rev-vdW-DF2": 1.31, "r²SCAN+rVV10": 1.56, "optB88-vdW": 1.2, "RPBE": 2.11, "range": "0.91 eV, 59% of their mean size (0.36 eV without RPBE)", "signs": "agree"}, "clean": {"rev-vdW-DF2": 2.0, "r²SCAN+rVV10": 2.19, "optB88-vdW": 1.96, "RPBE": 2.79}}, "rise_from_the_clean_face_eV": {"rev-vdW-DF2": -0.69, "r²SCAN+rVV10": -0.63, "optB88-vdW": -0.77, "RPBE": -0.68, "range": "0.14 eV, 20% of their mean size (0.14 eV without RPBE)", "signs": "agree"}, "in_rev-vdW-DF2": {"bonded": "C to 2 Al and 1 Sc; C to 1 Al and 1 Sc; H to 1 Sc", "bonded_on_the_clean_face": "C to 2 Al and 1 Sc; C to 1 Al and 1 Sc", "bonds_to_the_slab_Å": {"C1–Al(s)": [2.02, 2.05], "C1–Sc(s)": [2.53], "C3–Al(s)": [2.04], "C3–Sc(s)": [2.39], "H4–Sc(s)": [2.25]}, "own_bonds_Å": {"C1–H2": 1.1, "C1–C3": 1.55, "C3–H4": 1.12, "C3–H5": 1.11}, "bader_charge_e": -2.11, "bader_charges_e": {"C1": -1.34, "H2": -0.01, "C3": -0.75, "H4": -0.03, "H5": 0.02}, "work_function_eV": {"the_layer_alone": 4.39, "with_it": 3.96}, "wavenumbers_cm-1": "281 329 431 474 541 553 800 900 973 1034 1173 1437 2773 2891 2923", "to_the_nearest_spectators_Å": ["H4–N(l) 2.82", "C1–N(l) 2.97", "C1–N(l) 2.98"], "structure_Å": "C1 0.00 0.00 0.37; H2 0.53 -0.74 0.99; C3 0.10 1.44 0.94; H4 1.08 1.63 1.44; H5 -0.61 1.69 1.75; Sc(s) 1.89 1.33 -0.64; Al(s) 0.27 -0.39 -1.62; Al(s) -1.92 -0.33 -0.13; Al(s) -0.92 2.35 -0.58; N(l) 3.45 0.61 0.31; N(l) -2.41 1.33 -0.74; N(l) 2.04 -1.10 -1.50"}, "doubts": ["Some of these results are doubtful; see the notes after them."], "notes_on_the_results": {"doubts": ["CH2CH*, with the layer, moves an atom of the slab by about 1.77 Å, so it doesn't simply lie on the face as that was cut.", "The layer itself may not last. In rev-vdW-DF2 a structure of it in which one of the slab's atoms left its site lay 0.34 eV lower, and was set aside."]}, "run_times": ["a search for a fragment's layers with the learned potential PET-MAD (84 atoms): 2,096 s on 16 vCPUs (AMD EPYC).", "anneals by molecular dynamics, and relaxations with a learned potential, and not DFT (80 atoms): 84 s on one shared H100.", "relaxations with a learned potential, and not DFT, 2 runs (80 to 85 atoms): 1 s each on one shared H100.", "rev-vdW-DF2 relaxation of a slab in our DFT code, 9 runs (80 to 85 atoms): 59 to 250 s each on 16 vCPUs (AMD EPYC, Intel Xeon).", "rev-vdW-DF2 single point on a slab in our DFT code, with a search for lower electronic states, 5 runs (80 to 85 atoms): 20 to 214 s each on 16 vCPUs (AMD EPYC, Intel Xeon).", "a search for a fragment's poses with the learned potential PET-MAD (69 atoms): 142 s on 16 vCPUs (AMD EPYC).", "a search for a fragment's poses among spectators with the learned potential PET-MAD (85 atoms): 476 s on 16 vCPUs (Intel Xeon).", "r²SCAN+rVV10 single point on a slab in our DFT code, with a search for lower electronic states, 2 runs (80 to 85 atoms): 107 to 211 s each on 16 vCPUs (AMD EPYC, Intel Xeon).", "optB88-vdW single point on a slab in our DFT code, with a search for lower electronic states, 2 runs (80 to 85 atoms): 35 to 72 s each on 16 vCPUs (AMD EPYC, Intel Xeon).", "RPBE single point on a slab in our DFT code, with a search for lower electronic states, 2 runs (80 to 85 atoms): 23 to 29 s each on 16 vCPUs (AMD EPYC, Intel Xeon).", "rev-vdW-DF2 force constants of an adsorbate by finite differences in our DFT code (85 atoms): 871 s on 16 vCPUs (Intel Xeon)."]}